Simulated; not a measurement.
{"formula": "C11H20Cl3NO3", "space_group": "P2_1", "property": "orbital make-up of the electronic states", "method": {"name": "r²SCAN+rVV10, with Löwdin's projections of the states", "program": "our DFT code", "known_error": "In our tests on 61 crystals, our DFT code and VASP agreed within 0.05 eV on a centre and 1 point on a share nine times in ten, but another choice of orbitals often changes a share by 10 to 60% of itself, and typically moves a centre by 0.1 eV, or by 0.3 for an early metal's d and 0.7 for a metal's p."}, "notes": ["Our DFT code projects the states on free atoms' orbitals, made orthogonal by Löwdin's method, and our own script averages over energy, so counts and shares are approximate.", "A shell's centre is the mean energy of the middle 80% of its filled states, over all its element's atoms, and its marks are the means around their 10% and 90% points. Its count includes its share of the bonds, so a formally empty shell has one too.", "Energies are from the valence-band top, and states are counted down to −12 eV. A shell may have gaps between its marks, so its centre is a mean and needn't be a level. Weight in a distant band can pull a mark far out, and the centre too.", "The shares of the highest filled and the lowest empty state are means over any states that are degenerate with them. Those within 0.3 eV can differ, since a flatter band nearby can outweigh that state.", "The rest of the states lies in shells that aren't named, such as most elements' outer s, or in no orbital, as between the atoms.", "The remaining notes are on the crystal's structure and ground state.", "In a crystal of molecules, the gap in r²SCAN+rVV10 was typically 35 to 45% narrower than by G₀W₀ in our tests."], "caution": "Some of these results are doubtful; see the notes after them.", "structure": {"cell": {"a": 6.316, "b": 14.17, "c": 8.105, "beta": 95.5}, "sites": [["C", "2a", 0.006, 0, 0.4322], ["C", "2a", 0.0156, 0.5369, 0.0408], ["C", "2a", 0.038, 0.4637, 0.7452], ["C", "2a", 0.051, 0.132, 0.8921], ["C", "2a", 0.1277, 0.8709, 0.0309], ["C", "2a", 0.1316, 0.8931, 0.2145], ["C", "2a", 0.1506, 0.9614, 0.9322], ["C", "2a", 0.2371, 0.5128, 0.1212], ["C", "2a", 0.2612, 0.422, 0.7675], ["C", "2a", 0.4287, 0.2416, 0.4062], ["C", "2a", 0.4819, 0.6713, 0.7215], ["H", "2a", -0.0023, 0.9406, 0.5169], ["H", "2a", 0.0219, 0.3354, 0.0127], ["H", "2a", 0.0701, 0.6855, 0.0919], ["H", "2a", 0.0667, 0.1252, 0.7596], ["H", "2a", 0.1131, 0.5522, 0.5402], ["H", "2a", 0.1105, 0.8283, 0.2842], ["H", "2a", 0.1251, 0.0813, 0.1863], ["H", "2a", 0.1373, 0.5978, 0.831], ["H", "2a", 0.1415, 0.9455, 0.7997], ["H", "2a", 0.1636, 0.0321, 0.4527], ["H", "2a", 0.204, 0.1551, 0.9529], ["H", "2a", 0.2364, 0.5198, 0.2551], ["H", "2a", 0.2895, 0.9207, 0.256], ["H", "2a", 0.2885, 0.4415, 0.0961], ["H", "2a", 0.2788, 0.3754, 0.6626], ["H", "2a", 0.294, 0.3797, 0.8789], ["H", "2a", 0.3093, 0.9899, 0.9687], ["H", "2a", 0.2828, 0.7785, 0.9065], ["H", "2a", 0.3545, 0.5624, 0.0806], ["H", "2a", 0.3817, 0.4772, 0.7673], ["O", "2a", 0.3015, 0.8092, 0.0143], ["O", "2a", 0.2943, 0.6867, 0.7504], ["O", "2a", 0.3987, 0.1064, 0.2269], ["N", "2a", 0.0188, 0.5499, 0.8551], ["Cl", "2a", 0.1468, 0.2509, 0.3745], ["Cl", "2a", 0.4575, 0.8558, 0.6054], ["Cl", "2a", 0.4966, 0.6921, 0.3933]], "relaxed_in": "r²SCAN+rVV10", "starting_structure": "a measured one from the Crystallography Open Database"}, "values": {"filled_shells": {"C 2p": {"electrons_per_atom": 2.8, "centre_eV": -4.32, "lower_mark_eV": -8.3, "upper_mark_eV": -1.9}, "H 1s": {"electrons_per_atom": 0.7, "centre_eV": -4.74, "lower_mark_eV": -10.2, "upper_mark_eV": -2.1}, "O 2p": {"electrons_per_atom": 4.7, "centre_eV": -2.79, "lower_mark_eV": -7.0, "upper_mark_eV": -0.2}, "N 2p": {"electrons_per_atom": 3.7, "centre_eV": -6.53, "lower_mark_eV": -9.3, "upper_mark_eV": -2.5}, "Cl 3p": {"electrons_per_atom": 5.0, "centre_eV": -2.74, "lower_mark_eV": -6.5, "upper_mark_eV": -1.2}}, "shares_within_0.3_eV_of_the_valence_band_top_percent": {"O 2p": 69, "C 2p": 20, "H 1s": 6, "Cl 3p": 2, "the rest": 3}, "shares_within_0.3_eV_of_the_conduction_band_bottom_percent": {"Cl 3p": 38, "C 2p": 20, "O 2p": 5, "H 1s": 2, "the rest": 35}, "shares_of_the_highest_filled_state_percent": {"O 2p": 68, "C 2p": 22, "H 1s": 6, "Cl 3p": 1, "the rest": 2}, "shares_of_the_lowest_empty_state_percent": {"Cl 3p": 41, "C 2p": 16, "O 2p": 3, "H 1s": 2, "the rest": 38}}, "ground_state": {"method": "r²SCAN+rVV10", "program": "our DFT code", "energy_above_hull_meV_per_atom": 174, "magnetic_order": "none"}, "notes_on_the_results": {"notes": ["What a shell has below the lowest energy that is counted, as in the 2s bands of N, O and F, is left out, so its count can be short. That limit may run through a band here, so the marks and centres of H 1s may depend on it."]}, "run_times": {"this_property": ["Our DFT code, r²SCAN+rVV10 single point with density of states (76 atoms, 36 k-points, 252-point k-mesh for the density of states): 4.8 min on 16 vCPUs (Intel Xeon)."]}}